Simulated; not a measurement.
{"formula": "Rh2MnGe", "space_group": "Fm-3m", "property": "relaxed structure and ground state", "method": {"name": "r²SCAN0", "program": "dft", "in_general": "The crystal is relaxed with density functional theory in a plane-wave PAW code, using r²SCAN0, a hybrid of r²SCAN with a quarter of exact exchange, with spin. DFT starts from a learned potential's guess (PET-MAD or PET-OMat) where that lies near the starting structure, and from the starting structure too where the guess goes far. A few collinear magnetic orders are tried wherever a moment survives, and the relaxation keeps the starting symmetry unless such an order lowers it. All this is at 0 K, for perfectly ordered crystals, without zero-point energy, spin–orbit coupling, a Hubbard U or long-range dispersion forces. Here r²SCAN relaxes each crystal first and searches its magnetic orders. r²SCAN0 then relaxes it again on a coarser k-mesh, and its energy is corrected to the usual mesh by the change that r²SCAN shows between the two. In HSE06, where we tested it, that leaves an error of about 2 meV per atom in an insulator, and up to 20 in a metal. Where both functionals give a crystal no moments and a gap of over 0.15 eV, and r²SCAN shows that the coarser mesh displaces its structure, that is corrected in the same way.", "caveats": ["In a magnetic alloy or element, r²SCAN0 has several states of the d orbitals, and one of lower symmetry may lie below this one. In our tests in HSE06 one did in four of eight such metals, by 0.04 to 0.21 eV per atom. Opposed spins can themselves lower the symmetry and reach such a state, so the difference between the two orders may be off by as much."]}, "notes": ["In a magnetic alloy or element, r²SCAN0 has several states of the d orbitals, and one of lower symmetry may lie below this one. In our tests in HSE06 one did in four of eight such metals, by 0.04 to 0.21 eV per atom. Opposed spins can themselves lower the symmetry and reach such a state, so the difference between the two orders may be off by as much.", "r²SCAN0 began from r²SCAN's result, and ran on a coarser k-mesh. Its energy is corrected to the usual mesh by the change that r²SCAN shows between the two, which in a metal leaves it uncertain by 5 to 20 meV per atom."], "values": {"volume_Å3_per_atom": 13.62, "density_g_per_cm3": 10.16, "formation_energy_eV_per_atom": -0.866, "band_gap_eV": 0.0, "magnetic_order": "ferromagnetic", "net_spin_moment_μB_per_formula_unit": 5.09, "largest_atomic_spin_moment_μB": 4.16}, "structure": {"cell": {"a": 6.017}, "sites": [["Rh", "8c", 0.25, 0.25, 0.25], ["Mn", "4a", 0, 0, 0], ["Ge", "4b", 0.5, 0.5, 0.5]], "relaxed_in": "r²SCAN0", "starting_structure": "a calculated one from the Materials Project", "before_relaxation": {"space_group": "Fm-3m", "cell": {"a": 6.041}, "sites": [["Rh", "8c", 0.25, 0.25, 0.25], ["Mn", "4a", 0, 0, 0], ["Ge", "4b", 0.5, 0.5, 0.5]]}}, "notes_on_the_results": {"notes": ["Relaxed Rh₂MnGe: space group Fm-3m, 4 atoms in the primitive cell, 13.62 Å³ per atom, 10.16 g/cm³", "Neighbours: Rh has 4 Ge at 2.61 Å, 4 Mn at 2.61 Å and 6 Rh at 3.01 Å. Mn has 8 Rh at 2.61 Å and 6 Ge at 3.01 Å. Ge has 8 Rh at 2.61 Å and 6 Mn at 3.01 Å.", "Formation energy: −0.866 eV per atom, from fcc Rh (space group Fm-3m), antiferromagnetic δ-Mn (space group Im-3m, not its usual form) and Ge (space group Fd-3m).", "Magnetism: ferromagnetic, with a net moment of 5.09 μB per formula unit (μ₀M = 1.089 T). The moments within atomic spheres, whose radii are about 0.4 of each atom's shortest bond and so grow with it, are Rh 0.53, Mn 4.16, Ge −0.04 μB. r²SCAN searched the magnetic orders from six collinear starts, and its best with opposed spins was then relaxed in r²SCAN0 too. In r²SCAN0 that lies 233 meV per Mn above parallel spins, give or take 80 on these k-meshes. In r²SCAN itself, the best order with opposed spins lies 150 meV per Mn above parallel spins.", "r²SCAN had relaxed the crystal to 13.75 Å³ per atom.", "Band gap (r²SCAN0): none, so it is a metal."]}, "run_times": {"this_calculation": ["r²SCAN single point, 12 runs (spin-polarised): from 4 s (4 atoms, 6×6×6 k-mesh) to 26 s (8 atoms, 864 k-points) on 4 vCPUs, summing to 2.2 min.", "r²SCAN relaxation (4 atoms, 9×9×9 k-mesh, spin-polarised, 4 steps): 5 s on 4 vCPUs (AMD EPYC).", "r²SCAN relaxation, 4 runs (spin-polarised): from 6 s (4 atoms, 16×16×16 k-mesh, 5 steps) to 18 s (8 atoms, 384 k-points, 5 steps) on 16 vCPUs, summing to 45 s.", "r²SCAN single point (4 atoms, 8×8×8 k-mesh, spin-polarised, light settings): 4 s on 4 vCPUs (AMD EPYC).", "r²SCAN0 single point, 4 runs (spin-polarised): from 65 s (4 atoms, 8×8×8 k-mesh) to 4.5 min (8 atoms, 256 k-points) on 16 vCPUs, summing to 11 min.", "r²SCAN0 relaxation, 2 runs (spin-polarised): 5.4 min (4 atoms, 8×8×8 k-mesh, 4 steps) and 18 min (8 atoms, 256 k-points, 6 steps) on 16 vCPUs (Intel Xeon).", "Together these used 9.4 vCPU-hours."]}}